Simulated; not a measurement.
{"formula": "BaIrSn3", "space_group": "I4mm", "property": "electric field gradients and quadrupole couplings", "method": {"name": "r²SCAN", "program": "dft", "known_error": "In our tests on 74 crystals, 83 quadrupole couplings of various elements lay typically 10% from the measured ones, and within 25% four times in five, though small ones can be far off."}, "notes": ["Spin–orbit coupling is left out, which can move the gradients at and beside Ir and Sn. In our tests it moved some heavy elements' by next to nothing, and Bi's in Bi₂Se₃ by over half."], "caution": "Some of these results are doubtful; see the notes after them.", "structure": {"cell": {"a": 4.892, "c": 11.143}, "sites": [["Ba", "2a", 0, 0, 0], ["Ir", "2a", 0, 0, 0.3438], ["Sn", "2a", 0, 0, 0.5754], ["Sn", "4b", 0, 0.5, 0.2494]], "relaxed_in": "r²SCAN", "starting_structure": "a calculated one, made by putting other elements into a structure from the Materials Project or the Crystallography Open Database and relaxing it with the learned potential PET-OMat"}, "values": {"sites": null}, "ground_state": {"method": "r²SCAN", "program": "dft", "energy_above_hull_meV_per_atom": 0, "magnetic_order": "none"}, "notes_on_the_results": {"notes": ["The gradients are for atoms at rest. Vzz is the tensor's principal value of largest size, in 10²¹ V/m², and η its asymmetry. C_Q is the size of eQVzz/h, for ¹⁹¹Ir, which has spin 3/2 and Q = +816 mb (Stone, IAEA, INDC(NDS)-0833, 2021). A site's number counts its element's sites in the structure's order. None is given as a value, since a gradient at Ir didn't settle.", "The gradient at Ir didn't settle, since its Vzz of about −0.14 changes by 0.12 on a coarser mesh of k-points.", "Vzz at other sites: Ba +1.90, Sn1 −16.4, Sn2 +28.7.", "At another element's site that isn't called unsure, a coarser mesh of k-points may change the gradient by up to a quarter, or by 0.04 × 10²¹ V/m² where it is small."]}, "run_times": {"this_property": ["r²SCAN single point with electric field gradients (5 atoms, 3,200 k-points, 800 eV cutoff): 53 s on 16 vCPUs (AMD EPYC).", "r²SCAN single point with electric field gradients (5 atoms, 1,600 k-points, 800 eV cutoff): 1.7 min on 4 vCPUs (AMD EPYC).", "Together these used 21 vCPU-minutes."]}}